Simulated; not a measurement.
{"formula": "SnSiS3", "space_group": "P2_1/c", "property": "infrared spectrum", "method": {"name": "r²SCAN+rVV10, from the harmonic vibrations at Γ and the Born charges, with the response to a field in r²SCAN", "program": "dft", "known_error": "In our tests of r²SCAN on 200 measured infrared and Raman lines of 41 crystals, half of the frequencies were within 1.6% and nine in ten within 7%, soft ones worst, but no intensity was compared with a measurement."}, "notes": ["By symmetry, the optical modes are 15Ag + 15Bg, seen in Raman spectra alone; and 14Au + 13Bu, seen in infrared spectra alone.", "Only a few kinds of bond are examined in naming a mode's motion, so it may also stretch others.", "The lines are at their harmonic, transverse frequencies. Stability away from Γ wasn't calculated. Intensities are areas, averaged over directions and for a mole of the formula as it's written. A relative one has the largest as 100, and is null where symmetry forbids the line. Brackets give the direction of the field that is absorbed. Only the main shares of the kinetic energy are given.", "The values leave out spin–orbit coupling.", "The remaining notes are on the crystal's structure and ground state.", "The gap in r²SCAN+rVV10 is typically 20 to 30% too narrow, by our tests."], "caution": "Some of these results are doubtful; see the notes after them.", "values": {"infrared_active_lines": 27, "strongest_line_cm-1": 439, "its_intensity_km_per_mol": 508, "total_intensity_km_per_mol": 2465, "highest_polar_longitudinal_frequency_cm-1": 614, "lines": [{"frequency_cm-1": 42, "symmetry": "Ag", "relative_intensity": null, "raman_active": true, "kinetic_energy": "Sn 91%"}, {"frequency_cm-1": 46, "symmetry": "Bg", "relative_intensity": null, "raman_active": true, "kinetic_energy": "Sn 94%"}, {"frequency_cm-1": 50, "symmetry": "Au (∥ b)", "relative_intensity": 0, "raman_active": false, "kinetic_energy": "Sn 88%"}, {"frequency_cm-1": 56, "symmetry": "Au (∥ b)", "relative_intensity": 8, "raman_active": false, "kinetic_energy": "Sn 73%, S 26%"}, {"frequency_cm-1": 71, "symmetry": "Ag", "relative_intensity": null, "raman_active": true, "kinetic_energy": "Sn 74%, S 23%"}, {"frequency_cm-1": 75, "symmetry": "Au (∥ b)", "relative_intensity": 28, "raman_active": false, "kinetic_energy": "S 48%, Sn 45%"}, {"frequency_cm-1": 75, "symmetry": "Bu (⊥ b)", "relative_intensity": 13, "raman_active": false, "kinetic_energy": "Sn 59%, S 25%, Si 16%"}, {"frequency_cm-1": 81, "symmetry": "Bg", "relative_intensity": null, "raman_active": true, "kinetic_energy": "Sn 88%"}, {"frequency_cm-1": 81, "symmetry": "Ag", "relative_intensity": null, "raman_active": true, "kinetic_energy": "S 56%, Sn 26%, Si 18%"}, {"frequency_cm-1": 84, "symmetry": "Bu (⊥ b)", "relative_intensity": 3, "raman_active": false, "kinetic_energy": "Sn 51%, S 44%"}, {"frequency_cm-1": 88, "symmetry": "Bg", "relative_intensity": null, "raman_active": true, "kinetic_energy": "Sn 60%, S 33%"}, {"frequency_cm-1": 88, "symmetry": "Ag", "relative_intensity": null, "raman_active": true, "kinetic_energy": "Sn 57%, S 39%"}, {"frequency_cm-1": 97, "symmetry": "Ag", "relative_intensity": null, "raman_active": true, "kinetic_energy": "S 67%, Si 18%, Sn 15%"}, {"frequency_cm-1": 103, "symmetry": "Bg", "relative_intensity": null, "raman_active": true, "kinetic_energy": "S 64%, Sn 25%"}, {"frequency_cm-1": 121, "symmetry": "Bu (⊥ b)", "relative_intensity": 3, "raman_active": false, "kinetic_energy": "S 69%, Sn 26%"}, {"frequency_cm-1": 123, "symmetry": "Ag", "relative_intensity": null, "raman_active": true, "kinetic_energy": "S 76%, Si 17%"}, {"frequency_cm-1": 133, "symmetry": "Bu (⊥ b)", "relative_intensity": 5, "raman_active": false, "kinetic_energy": "S 51%, Sn 36%"}, {"frequency_cm-1": 135, "symmetry": "Au (∥ b)", "relative_intensity": 32, "raman_active": false, "kinetic_energy": "S 75%, Sn 17%"}, {"frequency_cm-1": 141, "symmetry": "Ag", "relative_intensity": null, "raman_active": true, "kinetic_energy": "S 59%, Si 25%, Sn 16%"}, {"frequency_cm-1": 159, "symmetry": "Bg", "relative_intensity": null, "raman_active": true, "kinetic_energy": "S 84%"}, {"frequency_cm-1": 160, "symmetry": "Au (∥ b)", "relative_intensity": 3, "raman_active": false, "kinetic_energy": "S 87%"}, {"frequency_cm-1": 168, "symmetry": "Bg", "relative_intensity": null, "raman_active": true, "kinetic_energy": "S 72%, Si 21%"}, {"frequency_cm-1": 170, "symmetry": "Bu (⊥ b)", "relative_intensity": 18, "raman_active": false, "kinetic_energy": "S 82%"}, {"frequency_cm-1": 170, "symmetry": "Ag", "relative_intensity": null, "raman_active": true, "kinetic_energy": "S 95%"}, {"frequency_cm-1": 177, "symmetry": "Au (∥ b)", "relative_intensity": 0, "raman_active": false, "kinetic_energy": "S 80%, Si 18%"}, {"frequency_cm-1": 183, "symmetry": "Bu (⊥ b)", "relative_intensity": 7, "raman_active": false, "kinetic_energy": "S 69%, Si 25%"}, {"frequency_cm-1": 183, "symmetry": "Bg", "relative_intensity": null, "raman_active": true, "kinetic_energy": "S 79%"}, {"frequency_cm-1": 192, "symmetry": "Bg", "relative_intensity": null, "raman_active": true, "kinetic_energy": "S 88%"}, {"frequency_cm-1": 194, "symmetry": "Au (∥ b)", "relative_intensity": 4, "raman_active": false, "kinetic_energy": "S 79%, Si 15%"}, {"frequency_cm-1": 218, "symmetry": "Ag", "relative_intensity": null, "raman_active": true, "kinetic_energy": "S 92%"}, {"frequency_cm-1": 220, "symmetry": "Bu (⊥ b)", "relative_intensity": 14, "raman_active": false, "kinetic_energy": "S 87%"}, {"frequency_cm-1": 227, "symmetry": "Ag", "relative_intensity": null, "raman_active": true, "kinetic_energy": "S 84%"}, {"frequency_cm-1": 243, "symmetry": "Bu (⊥ b)", "relative_intensity": 11, "raman_active": false, "kinetic_energy": "S 88%"}, {"frequency_cm-1": 244, "symmetry": "Au (∥ b)", "relative_intensity": 13, "raman_active": false, "kinetic_energy": "S 78%, Si 17%"}, {"frequency_cm-1": 255, "symmetry": "Bg", "relative_intensity": null, "raman_active": true, "kinetic_energy": "S 87%"}, {"frequency_cm-1": 264, "symmetry": "Au (∥ b)", "relative_intensity": 1, "raman_active": false, "kinetic_energy": "S 84%"}, {"frequency_cm-1": 270, "symmetry": "Ag", "relative_intensity": null, "raman_active": true, "kinetic_energy": "S 90%"}, {"frequency_cm-1": 279, "symmetry": "Bu (⊥ b)", "relative_intensity": 16, "raman_active": false, "kinetic_energy": "S 89%"}, {"frequency_cm-1": 280, "symmetry": "Bg", "relative_intensity": null, "raman_active": true, "kinetic_energy": "S 85%"}, {"frequency_cm-1": 282, "symmetry": "Bg", "relative_intensity": null, "raman_active": true, "kinetic_energy": "S 86%"}, {"frequency_cm-1": 284, "symmetry": "Au (∥ b)", "relative_intensity": 0, "raman_active": false, "kinetic_energy": "S 87%"}, {"frequency_cm-1": 387, "symmetry": "Bu (⊥ b)", "relative_intensity": 6, "raman_active": false, "kinetic_energy": "S 98%"}, {"frequency_cm-1": 396, "symmetry": "Ag", "relative_intensity": null, "raman_active": true, "kinetic_energy": "S 97%"}, {"frequency_cm-1": 399, "symmetry": "Bg", "relative_intensity": null, "raman_active": true, "kinetic_energy": "S 99%", "motion": "stretches Si–S"}, {"frequency_cm-1": 406, "symmetry": "Au (∥ b)", "relative_intensity": 2, "raman_active": false, "kinetic_energy": "S 100%", "motion": "stretches Si–S"}, {"frequency_cm-1": 438, "symmetry": "Ag", "relative_intensity": null, "raman_active": true, "kinetic_energy": "Si 51%, S 49%", "motion": "stretches Si–S"}, {"frequency_cm-1": 439, "symmetry": "Bu (⊥ b)", "relative_intensity": 100, "raman_active": false, "kinetic_energy": "Si 51%, S 49%", "motion": "stretches Si–S"}, {"frequency_cm-1": 485, "symmetry": "Bg", "relative_intensity": null, "raman_active": true, "kinetic_energy": "Si 74%, S 26%", "motion": "stretches Si–S"}, {"frequency_cm-1": 486, "symmetry": "Au (∥ b)", "relative_intensity": 2, "raman_active": false, "kinetic_energy": "Si 75%, S 25%", "motion": "stretches Si–S"}, {"frequency_cm-1": 502, "symmetry": "Bg", "relative_intensity": null, "raman_active": true, "kinetic_energy": "Si 58%, S 42%", "motion": "stretches Si–S"}, {"frequency_cm-1": 503, "symmetry": "Au (∥ b)", "relative_intensity": 58, "raman_active": false, "kinetic_energy": "Si 59%, S 40%", "motion": "stretches Si–S"}, {"frequency_cm-1": 518, "symmetry": "Ag", "relative_intensity": null, "raman_active": true, "kinetic_energy": "Si 64%, S 36%", "motion": "stretches Si–S"}, {"frequency_cm-1": 523, "symmetry": "Au (∥ b)", "relative_intensity": 53, "raman_active": false, "kinetic_energy": "Si 61%, S 39%", "motion": "stretches Si–S"}, {"frequency_cm-1": 528, "symmetry": "Bu (⊥ b)", "relative_intensity": 2, "raman_active": false, "kinetic_energy": "Si 60%, S 39%", "motion": "stretches Si–S"}, {"frequency_cm-1": 553, "symmetry": "Bg", "relative_intensity": null, "raman_active": true, "kinetic_energy": "Si 59%, S 41%", "motion": "stretches Si–S"}, {"frequency_cm-1": 586, "symmetry": "Ag", "relative_intensity": null, "raman_active": true, "kinetic_energy": "Si 69%, S 31%", "motion": "stretches Si–S"}, {"frequency_cm-1": 587, "symmetry": "Bu (⊥ b)", "relative_intensity": 81, "raman_active": false, "kinetic_energy": "Si 70%, S 30%", "motion": "stretches Si–S"}]}, "structure": {"cell": {"a": 7.249, "b": 10.421, "c": 6.641, "beta": 105.9}, "sites": [["Sn", "4e", 0.134, 0.0671, 0.2861], ["Si", "4e", 0.3073, 0.7156, 0.4839], ["S", "4e", 0.0551, 0.6739, 0.9043], ["S", "4e", 0.2233, 0.5215, 0.4229], ["S", "4e", 0.4967, 0.7295, 0.7979]], "relaxed_in": "r²SCAN+rVV10", "starting_structure": "a calculated one from the Alexandria database"}, "ground_state": {"method": "r²SCAN+rVV10", "program": "dft", "energy_above_hull_meV_per_atom": 0, "magnetic_order": "none"}, "notes_on_the_results": {"notes": ["The second strongest line, at 587 cm⁻¹, is 81% as strong as the strongest, so a small error could make them change places.", "The Born charges, as means over directions and each element's atoms, are 3.28 for Sn, 2.80 for Si and −2.02 for S. A line's dipole needn't follow from the mean Born charges, since their principal values run from 2.26 to 4.15 for Sn and from −3.77 to −0.80 for S."]}, "run_times": {"this_property": ["r²SCAN+rVV10 finite-difference Γ-point phonons with their ground state (20 atoms, 32 k-points): 5.5 min on 16 vCPUs (Intel Xeon).", "r²SCAN DFPT permittivity and Born charges with their ground state (20 atoms, 32 k-points, further k-points of its own for the field's response): 1.9 min on 16 vCPUs (AMD EPYC).", "Together these used 2.0 vCPU-hours."]}}